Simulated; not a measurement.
{"formula": "InGaPaCl6", "space_group": "P-31c", "property": "relaxed structure and formation energy", "method": {"name": "r²SCAN+rVV10", "program": "dft", "known_error": "On compounds of Pa to Cm in our tests, with or without rVV10, it missed over 50 measured formation enthalpies by 0.07 to 0.08 eV per atom and 147 volumes by 2.2% on average. Its competing phases and elements may have used any of our builds. Put on one zero, their energies agreed within 0.13 meV per atom in nine of ten, but about one magnetic run in fifty ended in another state."}, "notes": ["A learned potential took the relaxation's first steps, and DFT finished it. No distortion of lower symmetry was looked for, except any that an order of spins or orbitals brings, so the crystal may be unstable against one.", "The values with spin–orbit coupling rest on a further run, with no atom moved and the spins started along c. All the others leave it out. With Pa to Cm we haven't tested the coupling's effect on the formation energy against measurement, and it can differ much between functionals and between programs.", "The hull is built from a list of measured and predicted phases of these elements, in the same method. Most of those were relaxed by a learned potential and then loosely by DFT, which in a few left the potential's cell as it was.", "In our tests the cohesive energies of Th to Cm missed by up to 1 eV per atom.", "Our list of phases has no other structure of this formula, so none was compared.", "Few compounds of Pa have been made, so a missing competing phase is likelier than usual.", "A partly filled 5f shell has several states in r²SCAN, and a calculation can end in one that is up to 0.1 eV per atom above the lowest, with another gap and another ranking of the magnetic orders.", "The moments on protactinium are the spins alone, without the orbital moment, which opposes the spin and is usually as large or larger. The real moments on protactinium, and their order, may be quite different, or they may vanish.", "Protactinium has no stable isotope, so this crystal is radioactive.", "With spin–orbit coupling a gap in r²SCAN+rVV10 is usually too narrow, so it needn't be nearer the real one than the gap without.", "r²SCAN+rVV10 can choose the wrong magnetic order, or give one to a crystal that really has none."], "caution": "Some of these results are doubtful; see the notes after them.", "values": {"formation_energy_eV_per_atom": -1.641, "energy_above_hull_meV_per_atom": 77, "cohesive_energy_eV_per_atom": 3.91, "band_gap_eV": 1.29, "gap_is_direct": true, "least_direct_gap_eV": 1.29, "density_g_per_cm3": 3.56, "volume_Å3_per_atom": 32.53, "magnetic_order": "ferromagnetic", "kind_of_order_is_decided_in_this_method": false, "net_moment_μB_per_formula_unit": 1.0, "formation_energy_with_spin_orbit_eV_per_atom": -1.636, "band_gap_with_spin_orbit_eV": 1.02, "dimensions_of_bonding": 3, "is_polar": false, "nearest_neighbours_Å": {"Pa–Cl": 2.65, "Ga–Cl": 2.97, "In–Cl": 3.13}, "neighbours": {"In": "6 Cl at 3.13 Å [InCl₆ octahedron, angles 82 to 98°]", "Ga": "6 Cl at 2.97 Å [GaCl₆ octahedron, angles 75 to 97°]", "Pa": "6 Cl at 2.65 Å [PaCl₆ octahedron, angles 86 to 92°]", "Cl": "1 Pa at 2.65 Å, 1 Ga at 2.97 Å and 1 In at 3.13 Å"}, "lowest_mixture_of_other_formulas": [{"formula": "PaCl4", "space_group": "I4_1/amd", "share_of_atoms": 0.556, "formation_energy_eV_per_atom": -2.295, "structure_is_from": "the Materials Project"}, {"formula": "In7Cl9", "space_group": "Pa-3", "share_of_atoms": 0.187, "formation_energy_eV_per_atom": -1.137, "structure_is_from": "the Materials Project"}, {"formula": "InGaCl4", "space_group": "P2/c", "share_of_atoms": 0.175, "formation_energy_eV_per_atom": -1.314, "structure_is_by_analogy": true}, {"formula": "Ga", "share_of_atoms": 0.082}], "energy_above_that_mixture_meV_per_atom": 77}, "structure": {"cell": {"a": 7.465, "c": 12.131}, "sites": [["In", "2b", 0, 0, 0], ["Ga", "2c", "1/3", "2/3", 0.25], ["Pa", "2d", "2/3", "1/3", 0.25], ["Cl", "12i", 0.0319, 0.3796, 0.6275]], "relaxed_in": "r²SCAN+rVV10", "before_relaxation": {"source": "a calculated one from the Alexandria database", "space_group": "P-31c", "cell": {"a": 7.524, "c": 13.079}, "sites": [["In", "2b", 0, 0, 0], ["Ga", "2c", "1/3", "2/3", 0.25], ["Pa", "2d", "2/3", "1/3", 0.25], ["Cl", "12i", 0.0359, 0.3798, 0.6354]]}}, "notes_on_the_results": {"notes": ["Through its 6 Cl, In shares corners with 6 Ga and 6 Pa. Through its 6 Cl, Ga shares edges with 3 Pa, and corners with 6 In. Through its 6 Cl, Pa shares edges with 3 Ga, and corners with 6 In.", "The formation energy is relative to fcc In, α-Ga, tetragonal Pa and Cl₂ molecules.", "The magnetic order is undecided, since the lowest states are too close to rank with confidence. The spins lie 7.4 Å or more apart and hardly couple, so they would be paramagnetic at all but the lowest temperatures.", "The band gap is direct, at M. Both edges of the gap belong to the majority spin. The valence bands are as high at Γ, to within 0.01 eV. r²SCAN puts the filled 5f levels of protactinium too high and the empty ones too low, so the real gap may be much wider than r²SCAN's, as it was by 1.5 to 2 eV in our tests of three dioxides."]}, "run_times": {"relaxation_and_ground_state": ["The learned potential PET-MAD, first guess at the structure, which DFT may not use (18 atoms): 18 s on 4 vCPUs (AMD EPYC).", "r²SCAN+rVV10 single point, 4 runs (18 atoms, 18 k-points): from 16 s (light settings) to 34 s (spin-polarised, light settings) on 4 vCPUs (Intel Xeon), summing to 99 s.", "r²SCAN+rVV10 single point, 11 runs (spin-polarised, light settings): from 8 s (36 atoms, 9 k-points) to 36 s (36 atoms, 24 k-points) on 16 vCPUs (Intel Xeon), summing to 3.5 min.", "r²SCAN+rVV10 relaxation, 6 runs (spin-polarised): from 13 s (18 atoms, 18 k-points, 2 steps) to 30 s (36 atoms, 9 k-points, 6 steps) on 16 vCPUs (Intel Xeon), summing to 2.1 min.", "r²SCAN+rVV10 single point with band energies, 3 runs (18 atoms, spin-polarised): from 13 s (12 k-points, bands at 9 k-points) to 27 s (75 k-points, bands at 25 k-points) on 16 vCPUs (Intel Xeon), summing to 57 s.", "r²SCAN+rVV10+SOC single point with band energies, 2 runs (18 atoms, 12 k-points): 24 s (bands at 9 k-points) and 42 s (with a search for the band edges over many further k-points) on 16 vCPUs (Intel Xeon).", "Together these used 2.2 vCPU-hours."]}}